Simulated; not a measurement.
{"formula": "Ni2PtCu5", "space_group": "I4/mmm", "property": "relaxed structure and formation energy", "method": {"name": "r²SCAN", "program": "dft", "known_error": "On magnetic metals in our tests, it missed measured formation enthalpies by 0.08 eV per atom and volumes by 2% on average. Its competing phases and elements may have used any of our builds. Put on one zero, their energies agreed within 0.13 meV per atom in nine of ten, but about one magnetic run in fifty ended in another state."}, "notes": ["A learned potential took the relaxation's first steps, and DFT finished it. No distortion of lower symmetry was looked for, except any that an order of spins or orbitals brings, so the crystal may be unstable against one.", "The values with spin–orbit coupling rest on a further run, with no atom moved and the spins started along c. All the others leave it out.", "The hull is built from a list of measured and predicted phases of these elements, in the same method. Most of those were relaxed by a learned potential and then loosely by DFT, which in a few left the potential's cell as it was.", "In our tests the cohesive energies of 22 transition metals missed by 0.4 eV per atom on average, and a compound carries its elements' errors in proportion.", "The states at the Fermi level are averaged over about 0.1 eV.", "A label such as Cu1 counts that element's sites, in the structure's order.", "The formation energy is relative to ferromagnetic fcc Ni, fcc Pt and fcc Cu.", "Our list of phases has no other structure of this formula, so none was compared."], "caution": "Some of these results are doubtful; see the notes after them.", "structure": {"cell": {"a": 3.63, "c": 14.216}, "sites": [["Ni", "4e", 0, 0, 0.2495], ["Pt", "2a", 0, 0, 0], ["Cu", "2b", 0, 0, 0.5], ["Cu", "8g", 0, 0.5, 0.1315]], "relaxed_in": "r²SCAN", "before_relaxation": {"source": "a calculated one from the Alexandria database", "space_group": "I4/mmm", "cell": {"a": 3.668, "c": 14.445}, "sites": [["Ni", "4e", 0, 0, 0.2497], ["Pt", "2a", 0, 0, 0], ["Cu", "2b", 0, 0, 0.5], ["Cu", "8g", 0, 0.5, 0.1311]]}}, "values": {"formation_energy_eV_per_atom": -0.028, "energy_above_hull_meV_per_atom": 56, "cohesive_energy_eV_per_atom": 4.33, "band_gap_eV": 0.0, "states_at_fermi_level_per_eV_per_atom": 0.5, "unenhanced_sommerfeld_coefficient_mJ_per_K2_per_mol_of_atoms": 1.18, "density_g_per_cm3": 11.17, "volume_Å3_per_atom": 11.71, "magnetic_order": "ferromagnetic", "kind_of_order_is_decided_in_this_method": false, "net_moment_μB_per_formula_unit": 0.49, "formation_energy_with_spin_orbit_eV_per_atom": -0.023, "band_gap_with_spin_orbit_eV": 0.0, "states_at_fermi_level_with_spin_orbit_per_eV_per_atom": 0.53, "dimensions_of_bonding": 3, "is_polar": false, "nearest_neighbours_Å": {"Ni–Cu": 2.47, "Pt–Cu": 2.57}, "neighbours": {"Ni": "8 Cu (4 at 2.47 and 4 at 2.48 Å) and 4 Ni at 2.57 Å [cuboctahedron]", "Pt": "12 Cu (4 at 2.57 and 8 at 2.61 Å) [cuboctahedron]", "Cu1": "4 Pt at 2.57 Å and 8 Cu at 2.61 Å [cuboctahedron]", "Cu2": "4 Ni (2 at 2.47 and 2 at 2.48 Å), 6 Cu (4 at 2.57 and 2 at 2.61 Å) and 2 Pt at 2.61 Å [cuboctahedron]"}, "shortest_distances_of_other_pairs_Å": {"Ni–Pt": 3.55, "Pt–Pt": 3.63}, "lowest_mixture_of_other_formulas": [{"formula": "PtCu7", "space_group": "Fm-3m", "share_of_atoms": 0.5, "formation_energy_eV_per_atom": -0.088, "structure_is_from": "Alexandria"}, {"formula": "PtCu3", "space_group": "Pm-3m", "share_of_atoms": 0.25, "formation_energy_eV_per_atom": -0.158, "structure_is_from": "the Materials Project"}, {"formula": "Ni", "share_of_atoms": 0.25}], "energy_above_that_mixture_meV_per_atom": 56}, "notes_on_the_results": {"notes": ["Another state ties with parallel spins, which are shown by convention.", "The magnetic order is undecided, since the lowest states are too close to rank with confidence. DFT often gives a metal weak moments that the real one lacks, so this one's may not be real."]}, "run_times": {"relaxation_and_ground_state": ["The learned potential PET-OMat, first guess at the structure, which DFT may not use (8 atoms): 10 s on 4 vCPUs (AMD EPYC).", "r²SCAN single point, 10 runs: from 10 s (8 atoms, 512 k-points, light settings) to 41 s (8 atoms, 1,125 k-points, spin-polarised) on 4 vCPUs (AMD EPYC), summing to 4.2 min.", "r²SCAN single point, 5 runs (16 atoms, spin-polarised): from 30 s (512 k-points) to 52 s (288 k-points, light settings) on 16 vCPUs (AMD EPYC), summing to 3.4 min.", "r²SCAN relaxation, 4 runs (spin-polarised): from 11 s (8 atoms, 400 k-points, 5 steps) to 37 s (16 atoms, 512 k-points, 4 steps) on 16 vCPUs (AMD EPYC), summing to 87 s.", "r²SCAN single point with band energies (8 atoms, 1,024 k-points, bands at 223 k-points, spin-polarised): 20 s on 16 vCPUs (AMD EPYC).", "r²SCAN single point with density of states (8 atoms, 243 k-points, 1,944-point k-mesh for the density of states, spin-polarised): 14 s on 16 vCPUs (AMD EPYC).", "r²SCAN+SOC single point with density of states (8 atoms, 243 k-points, 1,944-point k-mesh for the density of states): 24 s on 16 vCPUs (AMD EPYC).", "Together these used 1.8 vCPU-hours."]}}